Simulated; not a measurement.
{"formula": "Bi2OS2", "space_group": "Cmc2_1", "property": "surface energy and band edges", "of": {"face": "(0 1 0)", "termination": "S, with Bi at 0.48 Å beneath it as cut"}, "method": {"name": "r²SCAN on a slab, with HSE06 for the band edges that are marked so", "program": "dft", "known_error": "In our tests on ten faces, ionisation energies were on average 0.4 eV off in HSE06 and 0.8 in r²SCAN, and up to 1.1 and 1.7 too low (MgO), and seven faces' affinities 0.3 and 0.4 eV off on average, and up to 0.9 and 1.2; the surface energy is untested."}, "notes": ["The band edges are the crystal's own, and leave out the face's states in the gap.", "The cut breaks 13.6 Bi–S (2.98 Å) bonds per nm², for the two new faces together.", "The slab is bare and stoichiometric. A learned potential (PET-OMat) chose its cut and starting positions, from which r²SCAN relaxed it, with its middle held. A reconstruction may have been missed.", "The remaining notes are on the crystal's structure and ground state.", "Without spin–orbit coupling, the gap in r²SCAN of a compound of Pb, Bi or Po can be far wider than the real one, as it is in PbTe and Bi₂Te₃.", "With spin–orbit coupling a gap in r²SCAN is usually too narrow, so it needn't be nearer the real one than the gap without."], "caution": "The crystal's structure or ground state is in some doubt; see the notes after the results.", "structure": {"cell": {"a": 3.924, "b": 15.401, "c": 7.515}, "sites": [["Bi", "4a", 0, 0.0577, 0], ["Bi", "4a", 0, 0.3298, 0.1389], ["O", "4a", 0, 0.1005, 0.7203], ["S", "4a", 0, 0.2989, 0.5002], ["S", "4a", 0, 0.4545, 0.8685]], "relaxed_in": "r²SCAN", "starting_structure": "a calculated one from the Alexandria database", "slab": {"atoms": 30, "thickness_A": 23.1, "surface_cell": {"a": 3.92, "b": 7.52, "gamma": 90.0}}}, "values": {"surface_energy_J_per_m2": 0.35, "ionisation_energy_eV": 4.92, "electron_affinity_eV": 3.2, "ionisation_energy_hse06_eV": 5.12, "electron_affinity_hse06_eV": 3.07, "gap_at_face_eV": 1.28, "empty_surface_states_below_conduction_bottom_eV": 0.44, "tensile_surface_stress_averaged_over_directions_N_per_m": 0.5, "outer_atoms_move_out_from_slab_middle_A": {"S": -0.15}}, "ground_state": {"method": "r²SCAN", "program": "dft", "energy_above_hull_meV_per_atom": 33, "magnetic_order": "none"}, "notes_on_the_results": {"notes": ["The values leave out spin–orbit coupling, which takes the crystal's gap from 1.72 to 1.00 eV, and can move both band edges.", "The remaining notes are on the crystal's structure and ground state.", "The crystal lies 33 meV per atom above another structure of this formula, one from the Materials Project in space group P4/nmm."]}, "run_times": {"this_property": ["The learned potential PET-OMat, first guess at the structure, which DFT may not use (10 atoms): 10 s on 4 vCPUs (AMD EPYC).", "The learned potential PET-OMat, screening and relaxations of candidate slabs, 3 runs (at most 128 atoms): from 40 s (1 face) to 5.0 min (14 faces) on 16 vCPUs (AMD EPYC), summing to 7.0 min.", "r²SCAN relaxation in a fixed cell, 8 runs (cell with vacuum): from 12 s (20 atoms, 15 k-points, 6 steps) to 1.8 min (90 atoms, 6 k-points, 10 steps) on 16 vCPUs (AMD EPYC), summing to 7.5 min.", "r²SCAN single point, 6 runs (6 k-points, cell with vacuum): from 17 s (50 atoms) to 39 s (90 atoms) on 16 vCPUs (AMD EPYC), summing to 3.0 min.", "r²SCAN single point, 9 runs: from 7 s (10 atoms, 60 k-points) to 41 s (50 atoms, 2 k-points, cell with vacuum) on 4 vCPUs (AMD EPYC), summing to 3.2 min.", "r²SCAN single point with band energies, 4 runs (cell with vacuum): from 22 s (30 atoms, 18 k-points, bands at 26 k-points) to 2.4 min (90 atoms, 6 k-points, bands at 14 k-points) on 16 vCPUs (AMD EPYC), summing to 6.9 min.", "r²SCAN single point with band energies (10 atoms, 48 k-points, bands at 1 k-point): 10 s on 4 vCPUs (AMD EPYC).", "HSE06 single point with band energies (10 atoms, 48 k-points, bands at 4 k-points): 27 s on 16 vCPUs (AMD EPYC).", "HSE06 single point, 4 runs (cell with vacuum): from 21 s (20 atoms, 8 k-points) to 83 s (50 atoms, 2 k-points) on 16 vCPUs (AMD EPYC), summing to 4.0 min.", "Together these used 7.9 vCPU-hours.", "These runs were for 4 cuts of its faces together."]}}